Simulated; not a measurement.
{"formula": "TbCrO4", "space_group": "I4_122", "property": "band gap and magnetic moments under pressure", "method": {"name": "r²SCAN+U (U = 1 eV on Cr), from cells of slightly less and more volume with the shape and atoms relaxed, at 0 K", "program": "our DFT code", "known_error": "In our tests of r²SCAN on nine mostly stiff crystals without moments, the gap's dE/d ln V was on average 1.0 eV from the measured one and its dE/dP 7 meV per GPa, though a soft crystal's error per GPa can be many times that, and those tests say nothing of a magnet's slopes; none of those tests used our PAW files with 4f in the core."}, "notes": ["With 4f held in the core, the band edges are those of the other electrons, and the real crystal may have a 4f level between them.", "The remaining notes are on the crystal's structure and ground state.", "Tb is calculated as trivalent, with its 4f electrons held in the core, so their moment and levels are left out. Its PAW file is pslibrary's, regenerated with an added f projector that was set by agreement with VASP.", "Tb's filled 4f level can really lie above the anions' bands, and narrow the gap greatly.", "r²SCAN+U can choose the wrong magnetic order, or give one to a crystal that really has none.", "With a U, an order of the d orbitals can distort a crystal far more than it really does."], "caution": "Some of these results are doubtful; see the notes after them.", "structure": {"cell": {"a": 7.14, "c": 6.255}, "sites": [["Tb", "4a", 0, 0, 0], ["Cr", "4b", 0, 0, 0.5], ["O", "16g", 0.005, 0.6822, 0.9235]], "relaxed_in": "r²SCAN+U (U = 1 eV on Cr)", "starting_structure": "a measured one from the Crystallography Open Database"}, "values": {"gap_slope_with_pressure_meV_per_GPa": 1.9, "gap_slope_with_log_volume_eV": -0.26, "least_direct_gap_slope_with_log_volume_eV": 0.21, "log_moment_slope_with_log_volume": 0.38, "hydrostatic_bulk_modulus_GPa": 138}, "ground_state": {"method": "r²SCAN+U", "program": "our DFT code", "energy_above_hull_meV_per_atom": 0, "band_gap_eV": 0.39, "magnetic_order_without_4f_moments": "ferromagnetic"}, "notes_on_the_results": {"notes": ["With 1% less and more volume (steps of 0.01 in ln V), and the shape and atoms relaxed, in the same magnetic order, the pressure changes by +1.42 and −1.34 GPa, which is a bulk modulus of 138 GPa. Each 1% of volume changes a by 0.40% and c by 0.19%.", "The r²SCAN+U gap changes by +3 meV when squeezed and by −2 meV when stretched, so dE/d ln V is −0.26 eV and dE/dP is 1.9 meV per GPa.", "The least direct gap changes by −2 meV when squeezed and by +2 meV when stretched, so its dE/d ln V is 0.21 eV and its dE/dP is −1.5 meV per GPa.", "The integral of the spin density's size, which is 0.21 μB per atom, changes by −0.38% when squeezed and by +0.37% when stretched, so d ln m/d ln V is 0.38. The net moment doesn't change.", "A slope of under 1 eV in the volume is within the method's error, so even its sign is unsure.", "The remaining notes are on the crystal's structure and ground state.", "The crystal's structure is within 0.1 Å of space group I4_1/amd.", "The crystal's relaxation began in space group I4_1/amd with 12 atoms in the primitive cell, and didn't keep that symmetry.", "In our tests on oxides of tetravalent or pentavalent Cr, so narrow a gap in r²SCAN with a U was typically a quarter of HSE06's. So it may be several times too narrow, though the only one that we could set against measurement was too wide."]}, "run_times": {"this_property": ["Our DFT code, r²SCAN+U relaxation in a fixed cell, 5 runs (12 atoms, 256 k-points, spin-polarised): from 13 s (1 step) to 31 s (4 steps) on 16 vCPUs (AMD EPYC), summing to 1.8 min.", "Our DFT code, r²SCAN+U single point with band energies, 3 runs (12 atoms, 256 k-points, bands at 42 k-points, spin-polarised): 14 to 16 s each on 16 vCPUs (AMD EPYC), summing to 45 s.", "Together these used 41 vCPU-minutes."]}}